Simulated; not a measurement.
{"formula": "MnPuI6", "space_group": "P-31m", "property": "effective masses", "method": {"name": "r²SCAN+U+rVV10 without spin–orbit coupling or phonons, as the bare bands' conductivity masses, averaged over each edge's carriers at 300 K", "program": "The DFT code and BoltzTraP2 26.3.1", "known_error": "We have no test on magnets or on bands as narrow as its electrons', whose masses depend strongly on the functional and the U, and whose real carriers often hop as small polarons."}, "notes": ["A carrier's mass is the harmonic mean over directions.", "The distance to the next band is the least at one k-point, among the states within 0.1 eV of the edge.", "The masses are averaged over magnetic domains.", "The moments are held in their order, which a real crystal may have lost at 300 K. Another order, even of nearly the same energy, can halve or double a heavy mass.", "Values are capped at 50 mₑ. A heavier mass is only rough, and the interpolation's noise can make it far too light.", "These masses can depend strongly on the U, and with the same U two codes differed by a quarter in one of our tests. Real carriers in such a crystal may hop as small polarons, which are left out.", "In reality an actinide's 5f bands are much changed by spin–orbit coupling and by correlation, which are left out, so the figures for any edge that is made of them are only a rough guide.", "The remaining notes are on the crystal's structure and ground state.", "A partly filled 5f shell has several states in r²SCAN, and a calculation can end in one that is up to 0.1 eV per atom above the lowest, with another gap and another ranking of the magnetic orders.", "r²SCAN puts the filled 5f levels of plutonium too high and the empty ones too low, so the real gap may be much wider than r²SCAN's, as it was by 1.5 to 2 eV in our tests of three dioxides.", "r²SCAN+U+rVV10 can choose the wrong magnetic order, or give one to a crystal that really has none."], "caution": "Some of these results are doubtful; see the notes after them.", "values": {"electron_mass_mₑ": 17, "electron_masses_by_direction_mₑ": {"in the ab plane": "over 50", "along c": 6.0}, "electron_density_of_states_mass_mₑ": 12, "effective_density_of_conduction_states_at_300_K_per_cm3": 9.8e+20, "distance_to_the_next_conduction_band_of_its_spin_eV": 0.13, "hole_mass_mₑ": 2.5, "hole_masses_by_direction_mₑ": {"in the ab plane": 2.3, "along c": 3.2}, "hole_density_of_states_mass_mₑ": 3.6, "effective_density_of_valence_states_at_300_K_per_cm3": 1.7e+20, "distance_to_the_next_valence_band_of_its_spin_eV": 0.0}, "structure": {"cell": {"a": 7.2, "c": 7.199}, "sites": [["Mn", "1a", 0, 0, 0], ["Pu", "1b", 0, 0, 0.5], ["I", "6k", 0.325, 0, 0.2398]], "relaxed_in": "r²SCAN+U+rVV10 (U = 1.7 eV on Mn)", "starting_structure": "a calculated one from the Alexandria database"}, "ground_state": {"method": "r²SCAN+U+rVV10", "program": "dft", "energy_above_hull_meV_per_atom": 40, "magnetic_order": "antiferromagnetic", "kind_of_order_is_decided_in_this_method": false}, "notes_on_the_results": {"notes": ["Electrons: 140 mₑ in the ab plane and 6.03 along c, with a harmonic mean of 16.7. Their density-of-states mass, with all bands and valleys, is 11.5 mₑ. At the edge's own wavevector, the next band of its spin lies 0.36 eV higher. Among the states within 0.1 eV of the edge, that vertical distance falls to about 0.13 eV.", "The gap of these bands, 0.41 eV, is well under HSE06's, 1.10, so their edges may be other states than the real ones, or have other shapes.", "The real crystal may be a metal, without these band edges.", "The magnetic cell is twice as large as the crystal's primitive cell. That folds the bands, so the next band can be the same one, brought from another wavevector.", "The remaining notes are on the crystal's structure and ground state.", "The crystal's relaxation moved far from the starting structure.", "The crystal's relaxation began in space group C2/m with 8 atoms in the primitive cell, and ended within 0.03 Å of the higher symmetry of space group P-31m.", "The ground state's moments on plutonium are the spins alone, without the orbital moments that spin–orbit coupling brings. The real moments on plutonium, and their order, may be quite different, or they may vanish.", "The magnetic order is undecided, since the lowest states are too close to rank with confidence.", "The ground state's band edges weren't searched for again with spin–orbit coupling, so its gap with that may be too wide."]}, "run_times": {"this_property": ["r²SCAN+U+rVV10 single point with band energies, 7 runs (16 atoms, 80 k-points, spin-polarised): from 2.8 min (bands at 283 k-points) to 9.0 min (bands at 320 k-points) on 16 vCPUs, summing to 34 min.", "BoltzTraP2, band interpolation and Boltzmann transport (16 atoms, 22 bands, 596 irreducible k-points): 29 s on 4 vCPUs (Intel Xeon).", "Together these used 9.1 vCPU-hours."]}}